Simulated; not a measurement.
{"formula": "Ag3AuI8", "space_group": "C2/m", "property": "Bader charges", "method": {"name": "r²SCAN+rVV10, with Bader's analysis of the density", "program": "our DFT code", "known_error": "In our tests on over 100 crystals, our DFT code's and VASP's mean charges of an element differed by 0.01 e in the median, and by about 0.3 e at most, in perchlorates, where our DFT code's match a calculation with all the electrons."}, "notes": ["Sites are numbered by element in the order of the structure's list, and are given only where an element's atoms differ by 0.05 e or more.", "A Bader charge is not an oxidation state: in a salt it's usually smaller, and in an alloy it also counts how the atoms share the space.", "Our own script averages the atoms' charges, and gives any maximum of the density on a bond between two like atoms of a non-metal or metalloid to those atoms.", "Electrons between the atoms, as in an electride, count as an atom's unless the density has a maximum there.", "The values leave out spin–orbit coupling."], "caution": "The crystal's structure or ground state is in some doubt; see the notes after the results.", "values": {"mean_charges_e": {"Ag": 0.4, "Au": 0.16, "I": -0.17}, "charges_of_unlike_sites_e": {"I1": -0.23, "I2": -0.23, "I3": -0.12}, "mean_basin_volumes_Å3": {"Ag": 20.2, "Au": 22.6, "I": 40.7}}, "structure": {"cell": {"a": 15.29, "b": 8.041, "c": 7.574, "beta": 118.48}, "sites": [["Ag", "2a", 0, 0, 0], ["Ag", "4f", 0.25, 0.25, 0.5], ["Au", "2b", 0, 0.5, 0], ["I", "4i", 0.2444, 0, 0.237], ["I", "4i", 0.2324, 0, 0.7391], ["I", "8j", -0.0029, 0.2676, 0.2483]], "relaxed_in": "r²SCAN+rVV10", "starting_structure": "a calculated one from the Alexandria database"}, "ground_state": {"method": "r²SCAN+rVV10", "program": "our DFT code", "energy_above_hull_meV_per_atom": 20, "magnetic_order": "none"}, "notes_on_the_results": {"notes": ["The remaining notes are on the crystal's structure and ground state.", "In our runs, under 1% of the halogen-rich crystals that began from a measured structure were metals without moments. So the real crystal may distort, split its valences or take moments, and have a gap, though HSE06 seldom opened one in such a metal's own structure."]}, "run_times": {"this_property": ["Our DFT code, r²SCAN+rVV10 single point with Bader charges (12 atoms, 245 k-points): 47 s on 16 vCPUs (Intel Xeon)."]}}